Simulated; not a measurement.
{"formula": "BaAg2MgV2O8", "space_group": "P-3", "property": "point defect", "of": {"defect": "Si on V's site"}, "method": {"name": "DD-RSH-CAM supercell at one k-point, with the atoms held where r²SCAN left them after a search in PBEsol, and corrected for its size", "program": "VASP 6.6.1, with our DFT code for the band gap and the permittivities, and pydefect 0.10.1 for the correction", "known_error": "Four deep acceptors' levels were 0.4 to 1.2 eV deeper than measured."}, "notes": ["Charges from +3 to −1 were calculated, in a supercell of 84 atoms whose images lie 9.5 Å apart. There, at one mean-value k-point, away from Γ, VASP relaxed 17 defect structures with PBEsol, and then, with r²SCAN, the best at each charge that the defect held. A relaxation stops, often at its first step in the second functional, once it is predicted to gain under 4 meV more in the first or 8 meV in the second, and that gain is counted. One that runs out of steps may have up to 50 meV left. The size correction (after Kumagai and Oba) uses a static permittivity of 10.4 to 16.7 by axis.", "VASP then ran DD-RSH-CAM on six of the defect's structures and on the perfect cell, with the atoms held. Those are the states that were stable in r²SCAN or might become so, and the hybrid hasn't tested any other charge. The valence-band top is the perfect cell's highest level, moved by r²SCAN's step from its k-point to the true top, and the gap of 5.8 eV is DD-RSH-CAM's by our DFT code. DD-RSH-CAM's share of exact exchange falls from 100% at short range to 24% at long range, which is the inverse of the crystal's electronic permittivity, and is half way between at 0.3 Å. Where a band edge is made of d levels whose shell isn't full, DD-RSH-CAM's gap can be far too wide: by 1 to 3 eV in the monoxides from MnO to NiO (Liu et al., 2020, J. Phys.: Condens. Matter 32, 015502). In our tests it is 0.7 eV too wide in TiO₂, whose shell is empty, and in LiCoO₂, whose cobalt has no moment, it is 6.5 eV where HSE06 gives 4.2.", "Each charge's spin was chosen at a k-point that splits degenerate levels, and in PBEsol unless another came close there, so a higher one may be the true one. Only the nearest neighbours are listed, so longer bonds may be left out.", "The remaining notes are on the crystal's structure and ground state.", "r²SCAN puts Cu's and Ag's filled d levels too high, so such a compound's gap is typically 0.8 to 1.5 eV too narrow, and can close."], "caution": "Some of these results are doubtful; see the notes after them.", "structure": {"cell": {"a": 5.509, "c": 7.215}, "sites": [["Ag", "2d", "1/3", "2/3", 0.3175], ["Ba", "1a", 0, 0, 0], ["Mg", "1b", 0, 0, 0.5], ["V", "2d", "1/3", "2/3", 0.7489], ["O", "2d", "1/3", "2/3", 0.9815], ["O", "6g", 0.0897, 0.3331, 0.6757]], "relaxed_in": "r²SCAN", "starting_structure": "a calculated one from the Materials Cloud three-dimensional crystals database, as copied in the data set Massive Atomic Diversity"}, "values": {"host_band_gap_eV": 5.79, "stable_charges": null, "transition_levels": [{"charges": "+1/0", "above_valence_band_eV": null, "below_conduction_band_eV": null}, {"charges": "0/-1", "above_valence_band_eV": 1.58, "below_conduction_band_eV": 4.22}]}, "ground_state": {"method": "r²SCAN", "program": "our DFT code", "energy_above_hull_meV_per_atom": 0, "magnetic_order": "none"}, "notes_on_the_results": {"notes": ["The study in r²SCAN has these doubts. At a charge of +1, but for the move of the valence-band top to HSE06's, holes are bound hardly more deeply than in the perfect crystal, if at all, and may lie on the host. So that charge isn't counted. Whether a charge more positive than 0 is stable isn't known, since that turns on an energy that this method can't give. The hybrid ran only on its structures, so a level beside a charge of +1 isn't settled here either.", "A charge of +2 isn't counted, since its last carriers may belong to the host, and stay near the defect only in so small a cell. But it may be a real state of the defect.", "As the Fermi level rises through the gap, the defect's charge seems to go from +2 to +1, then 0, then −1. (+2/+1) isn't settled, and came out 0.71 eV above the valence-band top and 5.09 eV below the conduction-band bottom. (+1/0) isn't settled, and came out 1.30 eV above the valence-band top and 4.50 eV below the conduction-band bottom. (0/−1) lies 1.58 eV above the valence-band top and 4.22 eV below the conduction-band bottom.", "Counting from the valence-band top, the study from r²SCAN's energies, in HSE06's gap of 4.4 eV, has (+1/0) at 0.88 eV; (0/−1) at 1.08 eV. That puts (+1/0) 3.55 eV and (0/−1) 3.35 eV below HSE06's conduction-band bottom. Not all of that study's levels are settled.", "At a charge of −1, it has 4 O at 1.64 Å, where V had 4 O at 1.68 to 1.73 Å. At a charge of 0, with one unpaired electron and 66% of the atoms' spin on one O and one Ag, it has 4 O at 1.62 to 1.68 Å, where V had 4 O at 1.68 to 1.73 Å, and 2 O atoms have moved 0.6 to 0.7 Å off their sites. At a charge of +1, with two unpaired electrons and 61% of the atoms' spin on two Ag and two O, it has 4 O at 1.62 to 1.67 Å, where V had 4 O at 1.68 to 1.73 Å, and 3 O atoms have moved 0.6 to 0.7 Å off their sites. At a charge of +2, with one unpaired electron and 53% of the atoms' spin on one O and two Ag, it has 4 O at 1.61 to 1.67 Å, where V had 4 O at 1.68 to 1.73 Å, and 3 O atoms have moved 0.7 to 0.8 Å off their sites.", "At a charge of +2, DD-RSH-CAM leaves a force of 4.3 eV/Å, net of any in the perfect cell, on an atom, so that state might gain up to some tenths of an eV by relaxing."]}, "run_times": {"this_property": ["Our DFT code, r²SCAN DFPT permittivity and Born charges with their ground state (14 atoms, 4×4×4 k-mesh, further k-points of its own for the field's response): 9 s on 16 vCPUs (AMD EPYC).", "Our DFT code, RPA@r²SCAN dielectric matrix at one q-point with its ground state (14 atoms, 3 k-points, 791 empty bands, 150 eV screening cutoff): 16 s on 16 vCPUs (AMD EPYC).", "Our DFT code, DD-RSH-CAM single point (14 atoms, 24 k-points): 25 s on 16 vCPUs (AMD EPYC).", "Our DFT code, DD-RSH-CAM's screened stand-in single point with band energies (14 atoms, 24 k-points, bands at 2 k-points): 42 s on 16 vCPUs (AMD EPYC).", "Our DFT code, r²SCAN single point (14 atoms, 4×4×4 k-mesh): 8 s on 4 vCPUs (AMD EPYC).", "Our DFT code, HSE06 single point with band energies (14 atoms, 24 k-points, bands at 2 k-points): 29 s on 16 vCPUs (AMD EPYC).", "Our DFT code, r²SCAN single point with band energies (14 atoms, 108 k-points, bands at 4 k-points): 10 s on 4 vCPUs (AMD EPYC).", "Our DFT code, r²SCAN DFPT Γ-point phonons, permittivity and Born charges with their ground state (14 atoms, 4×4×4 k-mesh, further k-points of its own for the field's response): 22 s on 16 vCPUs (AMD EPYC).", "Our DFT code, r²SCAN DFPT Γ-point phonons with their ground state (14 atoms, 192 k-points): 46 s on 16 vCPUs (AMD EPYC).", "pydefect, finite-size charge corrections, 30 runs: 2 to 6 s each on 4 vCPUs, summing to 77 s.", "Its runs, timed or not, include those on the perfect crystal, and the semilocal search for the defect's structures."]}}